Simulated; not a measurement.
{"formula": "C17H10AgF5N4O2", "space_group": "P-1", "property": "point defect", "of": {"defect": "C vacancy", "site": ["C", "2i", 0.1164, 0.5436, 0.4143]}, "method": {"name": "HSE06 supercell at one k-point, with the atoms held where r²SCAN+rVV10 left them after a search in PBEsol, and corrected for its size", "program": "VASP 6.6.1, with our DFT code for the band gap and the permittivities, and pydefect 0.10.1 for the correction"}, "notes": ["Only the nearest neighbours are listed, so longer bonds may be left out.", "The remaining notes are on the crystal's structure and ground state.", "r²SCAN+rVV10 puts Cu's and Ag's filled d levels too high, so such a compound's gap is typically 0.6 to 1.1 eV too narrow, and can close."], "caution": "Some of these results are doubtful; see the notes after them.", "values": {"host_band_gap_eV": 2.82, "stable_charges": [0], "transition_levels": []}, "structure": {"cell": {"a": 5.419, "b": 10.325, "c": 14.999, "alpha": 73.44, "beta": 87.53, "gamma": 83.77}, "sites": [["Ag", "2i", 0.1696, 0.0417, 0.3881], ["C", "2i", 0.0252, 0.3615, 0.0094], ["C", "2i", 0.0862, 0.3774, 0.5635], ["C", "2i", 0.1164, 0.5436, 0.4143], ["C", "2i", 0.1485, 0.586, 0.9347], ["C", "2i", 0.1706, 0.446, 0.9452], ["C", "2i", 0.1985, 0.6913, 0.6297], ["C", "2i", 0.2061, 0.4204, 0.4769], ["C", "2i", 0.2249, 0.811, 0.8236], ["C", "2i", 0.2452, 0.7846, 0.1863], ["C", "2i", 0.2658, 0.8386, 0.2726], ["C", "2i", 0.3011, 0.6755, 0.8659], ["C", "2i", 0.3329, 0.884, 0.0961], ["C", "2i", 0.3813, 0.8855, 0.7575], ["C", "2i", 0.4024, 0.6062, 0.6146], ["C", "2i", 0.4236, 0.3395, 0.4525], ["C", "2i", 0.4633, 0.3718, 0.1621], ["C", "2i", 0.4715, 0.2004, 0.498], ["O", "2i", 0.08, 0.9152, 0.2852], ["O", "2i", 0.4632, 0.8029, 0.3149], ["N", "2i", 0.1585, 0.8212, 0.5805], ["N", "2i", 0.3246, 0.8751, 0.516], ["N", "2i", 0.3231, 0.298, 0.2274], ["N", "2i", 0.4028, 0.1686, 0.2685], ["H", "2i", 0.044, 0.2542, 0.0147], ["H", "2i", 0.0468, 0.8599, 0.8379], ["H", "2i", 0.0566, 0.6565, 0.6818], ["H", "2i", 0.157, 0.2856, 0.6151], ["H", "2i", 0.2029, 0.5757, 0.3463], ["H", "2i", 0.298, 0.4028, 0.9012], ["H", "2i", 0.3311, 0.9921, 0.7233], ["H", "2i", 0.3444, 0.1475, 0.5498], ["H", "2i", 0.3818, 0.4746, 0.1303], ["H", "2i", 0.4188, 0.4997, 0.6534], ["F", "2i", 0.0109, 0.7606, 0.173], ["F", "2i", 0.1768, 0.9978, 0.0734], ["F", "2i", 0.3426, 0.8285, 0.0251], ["F", "2i", 0.3918, 0.665, 0.1962], ["F", "2i", 0.4409, 0.0831, 0.8937]], "relaxed_in": "r²SCAN+rVV10", "starting_structure": "a measured one from the Crystallography Open Database"}, "ground_state": {"method": "r²SCAN+rVV10", "program": "our DFT code", "energy_above_hull_meV_per_atom": 345, "magnetic_order": "none"}, "notes_on_the_results": {"notes": ["Charges from +2 to −2 were calculated, in a supercell of 156 atoms whose images lie 10.8 Å apart. There, at one mean-value k-point, away from Γ, VASP relaxed nine defect structures with PBEsol, and then, with r²SCAN+rVV10, the best at each charge that the defect held. A relaxation stops, often at its first step in the second functional, once it is predicted to gain under 4 meV more in the first or 8 meV in the second, and that gain is counted. One that runs out of steps may have up to 50 meV left. The size correction (after Kumagai and Oba) uses a static permittivity of 3.1 to 4.7 by axis. Of three sites it is on the one that is lowest at a charge of 0, by 0.74 and 2.20 eV in PBEsol. Its other charges were started only there, and on another site its levels may differ. Of the 17 sites that C has, only three were calculated.", "VASP then ran HSE06 on two of the defect's structures and on the perfect cell, with the atoms held. Those are the states that were stable in r²SCAN or might become so, and the hybrid hasn't tested any other charge. The valence-band top is the perfect cell's highest level, moved by r²SCAN's step from its k-point to the true top, and the gap of 2.8 eV is HSE06's by our DFT code.", "The defect is neutral at every Fermi level, with no level found in the gap. No positive state was found to be stable in the gap. No negative state was found to be stable in the gap (though the crossing (0/−1) lies only 0.29 eV inside the conduction band).", "Counting from the valence-band top, the study from r²SCAN+rVV10's energies, in the same gap, has no level in the gap.", "At a charge of 0, one H atom nearby moves 1.9 Å, into the empty site, and then has 1 C at 1.10 Å, while one other H atom moves 1.6 Å towards the site, and 3 atoms have between them formed 1 C–H bond of 1.10 Å and 1 C–C bond of 1.52 Å.", "HSE06 often makes so wide a gap too narrow, by a few tenths of an eV or, in the widest, by over 2 eV, so levels may lie further from one edge or both than is given, and one just inside the true gap may be missed.", "The remaining notes are on the crystal's structure and ground state.", "Its volume ends 7% smaller than in the measured structure from which it began. The calculation leaves out thermal and zero-point expansion."], "on_the_method": {"known_error": "This sort of defect wasn't checked systematically, but donors' levels deeper than 0.1 eV were 0.3 eV from measured ones on average, and anion vacancies' 0.5 eV."}}, "run_times": {"this_property": ["Our DFT code, r²SCAN single point, 2 runs (78 atoms): 12 s (18 k-points) and 31 s (60 k-points) on 16 vCPUs (AMD EPYC).", "Our DFT code, r²SCAN single point with band energies, 3 runs (78 atoms): from 19 s (30 k-points, bands at 4 k-points) to 37 s (18 k-points, bands at 57 k-points) on 16 vCPUs, summing to 84 s.", "Our DFT code, HSE06 single point (78 atoms, 8 k-points): 3.4 min on 32 vCPUs (Intel Xeon).", "Our DFT code, r²SCAN DFPT Γ-point phonons, permittivity and Born charges with their ground state (78 atoms, 24 k-points, further k-points of its own for the field's response): 9.3 min on 16 vCPUs (AMD EPYC).", "pydefect, finite-size charge corrections, 8 runs: 2 to 4 s each on 4 vCPUs, summing to 20 s.", "Its runs, timed or not, include those on the perfect crystal, and the semilocal search for the defect's structures."]}}